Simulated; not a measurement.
{"formula": "Y8GaAs3Se4", "space_group": "R-3m", "property": "relaxed structure and formation energy", "method": {"name": "r²SCAN", "program": "dft", "known_error": "On compounds other than oxides and halides in our tests, it missed measured formation enthalpies by 0.06 eV per atom and volumes by 1.6% on average. Its competing phases and elements may have used any of our builds. Put on one zero, their energies agreed within 0.13 meV per atom in nine of ten, but about one magnetic run in fifty ended in another state."}, "notes": ["A learned potential took the relaxation's first steps, and DFT finished it. No distortion of lower symmetry was looked for, except any that an order of spins or orbitals brings, so the crystal may be unstable against one.", "The hull is built from a list of measured and predicted phases of these elements, in the same method. Most of those were relaxed by a learned potential and then loosely by DFT, which in a few left the potential's cell as it was.", "In our tests the cohesive energies of 22 transition metals missed by 0.4 eV per atom on average, and a compound carries its elements' errors in proportion.", "The states at the Fermi level are averaged over about 0.1 eV.", "A label such as Y1 counts that element's sites, in the structure's order.", "Our list of phases has no other structure of this formula, so none was compared."], "structure": {"cell": {"a": 8.221, "c": 20.206}, "sites": [["Y", "6c", 0, 0, 0.2545], ["Y", "18h", 0.1644, 0.8356, 0.079], ["Ga", "3a", 0, 0, 0], ["As", "9e", 0.5, 0, 0], ["Se", "3b", 0, 0, 0.5], ["Se", "9d", 0.5, 0, 0.5]], "relaxed_in": "r²SCAN", "before_relaxation": {"source": "a calculated one from the Alexandria database", "space_group": "R-3m", "cell": {"a": 8.238, "c": 20.238}, "sites": [["Y", "6c", 0, 0, 0.2543], ["Y", "18h", 0.1652, 0.8348, 0.0796], ["Ga", "3a", 0, 0, 0], ["As", "9e", 0.5, 0, 0], ["Se", "3b", 0, 0, 0.5], ["Se", "9d", 0.5, 0, 0.5]]}}, "values": {"formation_energy_eV_per_atom": -1.842, "energy_above_hull_meV_per_atom": 8, "cohesive_energy_eV_per_atom": 5.25, "band_gap_eV": 0.0, "states_at_fermi_level_per_eV_per_atom": 0.25, "unenhanced_sommerfeld_coefficient_mJ_per_K2_per_mol_of_atoms": 0.58, "density_g_per_cm3": 5.57, "volume_Å3_per_atom": 24.64, "magnetic_order": "none", "dimensions_of_bonding": 3, "is_polar": false, "nearest_neighbours_Å": {"Y–Ga": 2.83, "Y–As": 2.86, "Y–Se": 2.95}, "neighbours": {"Y1": "3 As at 2.86 Å and 3 Se at 2.96 Å [YAs₃Se₃ octahedron]", "Y2": "1 Ga at 2.83 Å, 2 As at 2.87 Å and 3 Se (2 at 2.95 and 1 at 2.99 Å)", "Ga": "6 Y at 2.83 Å [octahedron]", "As": "6 Y (2 at 2.86 and 4 at 2.87 Å)", "Se1": "6 Y at 2.99 Å", "Se2": "6 Y (4 at 2.95 and 2 at 2.96 Å)"}, "shortest_distances_of_other_pairs_Å": {"Y–Y": 3.96}, "lowest_mixture_of_other_formulas": [{"formula": "Y3As2Se", "space_group": "Immm", "share_of_atoms": 0.562, "formation_energy_eV_per_atom": -1.952, "structure_is_from": "OQMD"}, {"formula": "Y5GaSe4", "space_group": "I4/m", "share_of_atoms": 0.312, "formation_energy_eV_per_atom": -1.832, "structure_is_from": "Alexandria"}, {"formula": "Y2GaSe", "space_group": "Cmcm", "share_of_atoms": 0.125, "formation_energy_eV_per_atom": -1.439, "structure_is_from": "Alexandria"}], "energy_above_that_mixture_meV_per_atom": 8}, "notes_on_the_results": {"notes": ["Through its 3 As and 3 Se, Y1 shares edges with 12 Y, and corners with 6 Y (Y–As/Se–Y 180°). Through its 2 As and 3 Se, Y2 shares edges with 8 Y, and corners with 9 Y (Y–As/Se–Y 87 to 180°). That count leaves out Ga.", "The formation energy is relative to hcp Y (ferromagnetic in r²SCAN, unlike the real metal; the moments lower that metal by about 40 meV per Y atom), α-Ga, black As (not its usual form) and trigonal Se.", "No lower state came from starting with parallel spins."]}, "run_times": {"relaxation_and_ground_state": ["The learned potential PET-MAD, first guess at the structure, which DFT may not use (16 atoms): 14 s on 4 vCPUs (AMD EPYC).", "r²SCAN single point, 2 runs (16 atoms): 13 s (108 k-points, light settings) and 17 s (3×3×3 k-mesh, spin-polarised) on 4 vCPUs (AMD EPYC).", "r²SCAN single point, 3 runs (16 atoms): from 10 s (108 k-points, spin-polarised, light settings) to 16 s (8×8×8 k-mesh) on 16 vCPUs (AMD EPYC), summing to 36 s.", "r²SCAN relaxation (16 atoms, 100 k-points, 5 steps): 12 s on 16 vCPUs (AMD EPYC).", "r²SCAN single point with band energies (16 atoms, 5×5×5 k-mesh, bands at 65 k-points): 14 s on 16 vCPUs (AMD EPYC).", "Together these used 19 vCPU-minutes."]}}